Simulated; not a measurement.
{"formula": "K3Re2OBr10", "space_group": "I422", "property": "Bader charges", "method": {"name": "r²SCAN+rVV10, with Bader's analysis of the density", "program": "our DFT code", "known_error": "In our tests on over 100 crystals, our DFT code's and VASP's mean charges of an element differed by 0.01 e in the median, and by about 0.3 e at most, in perchlorates, where our DFT code's match a calculation with all the electrons."}, "notes": ["Sites are numbered by element in the order of the structure's list, and are given only where an element's atoms differ by 0.05 e or more.", "A Bader charge is not an oxidation state: in a salt it's usually smaller, and in an alloy it also counts how the atoms share the space.", "Our own script averages the atoms' charges, and gives any maximum of the density on a bond between two like atoms of a non-metal or metalloid to those atoms.", "The values leave out spin–orbit coupling.", "The remaining notes are on the crystal's structure and ground state.", "Without a U, the gap in r²SCAN+rVV10 of a compound with moments on an open d shell can be several times too narrow.", "The magnetic orders were compared without spin–orbit coupling, which is strong on Re, and can change which is lowest.", "r²SCAN+rVV10 can choose the wrong magnetic order, or give one to a crystal that really has none."], "caution": "The crystal's structure or ground state is in some doubt; see the notes after the results.", "values": {"mean_charges_e": {"K": 0.86, "Re": 1.75, "O": -0.89, "Br": -0.52}, "charges_of_unlike_sites_e": {"Br1": -0.6, "Br2": -0.5}, "mean_basin_volumes_Å3": {"K": 21.6, "Re": 13.9, "O": 12.4, "Br": 36.3}}, "structure": {"cell": {"a": 7.127, "c": 18.44}, "sites": [["K", "2a", 0, 0, 0], ["K", "4d", 0, 0.5, 0.25], ["Re", "4e", 0, 0, 0.4015], ["O", "2b", 0, 0, 0.5], ["Br", "4e", 0, 0, 0.2621], ["Br", "16k", 0.1822, 0.3005, 0.396]], "relaxed_in": "r²SCAN+rVV10", "starting_structure": "a calculated one, made by putting other elements into a structure from the Materials Project or the Crystallography Open Database and relaxing it with the learned potential PET-OMat"}, "ground_state": {"method": "r²SCAN+rVV10", "program": "our DFT code", "energy_above_hull_meV_per_atom": 42, "magnetic_order": "antiferromagnetic", "kind_of_order_is_decided_in_this_method": false}, "notes_on_the_results": {"notes": ["The remaining notes are on the crystal's structure and ground state.", "The crystal's relaxation began in space group I4/mmm with 16 atoms in the primitive cell, and didn't keep that symmetry.", "The magnetic order is undecided, since the states that were compared may fill their orbitals differently.", "Against the structure on which the magnetic orders were first compared, the lowest one's relaxation strains the crystal by up to 4.0% and shifts atoms by up to 0.63 Å."]}, "run_times": {"this_property": ["Our DFT code, r²SCAN+rVV10 single point with Bader charges (32 atoms, 64 k-points, spin-polarised): 17 min on 16 vCPUs (Intel Xeon)."]}}